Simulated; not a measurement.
{"formula": "LiSiB6", "space_group": "Cmce", "property": "elastic stiffness", "method": {"name": "r²SCAN, from the stresses under strains of about 1% with the atoms relaxed, at 0 K", "program": "dft", "known_error": "In our tests of r²SCAN on semiconductors and insulators without moments, the bulk modulus was typically 6% from the measured one (167 crystals), and the shear modulus 4%, mostly too high (57)."}, "notes": ["The constants are the independent ones, in Voigt's notation, with x along a and y in the plane of a and b.", "The first three moduli are a polycrystal's, as Hill's means of Reuss's and Voigt's bounds, and they give the sound speeds and the Debye temperature. The hydrostatic bulk modulus is a single crystal's, in the limit of zero pressure. The minimum conductivity is Cahill's estimate of what vibrations alone would carry in the same solid fully disordered, at high temperature, and isn't the crystal's.", "An elastically stable crystal can still have unstable vibrations.", "The remaining notes are on the crystal's structure and ground state.", "The gap in r²SCAN is typically 20 to 30% too narrow, by our tests."], "values": {"bulk_modulus_GPa": 169, "shear_modulus_GPa": 150, "young_modulus_GPa": 347, "poisson_ratio": 0.16, "elastically_stable": true, "elastic_constants_GPa": {"C11": 371, "C12": 55.5, "C13": 52.5, "C22": 367, "C23": 46.8, "C33": 478, "C44": 120, "C55": 174, "C66": 118}, "density_g_per_cm3": 2.35, "hydrostatic_bulk_modulus_GPa": 168, "bulk_modulus_bounds_GPa": [168, 170], "shear_modulus_bounds_GPa": [147, 153], "universal_anisotropy_index": 0.23, "bulk_over_shear_modulus": 1.12, "young_moduli_along_x_y_z_GPa": [359, 355, 466], "linear_compressibilities_along_x_y_z_per_TPa": [2.13, 2.19, 1.64], "longitudinal_sound_speed_km_per_s": 12.5, "transverse_sound_speed_km_per_s": 7.98, "mean_sound_speed_km_per_s": 8.77, "debye_temperature_K": 1264, "minimum_lattice_thermal_conductivity_W_per_m_K": 3.7}, "structure": {"cell": {"a": 6.102, "b": 10.983, "c": 8.411}, "sites": [["Li", "8f", 0, 0.1738, 0.1603], ["Si", "8f", 0, 0.1658, 0.8798], ["B", "8f", 0, 0.1007, 0.6506], ["B", "8f", 0, 0.152, 0.4439], ["B", "16g", 0.1591, 0.0393, 0.3344], ["B", "16g", 0.2344, 0.0793, 0.5315]], "relaxed_in": "r²SCAN", "starting_structure": "a calculated one from the Materials Project"}, "ground_state": {"method": "r²SCAN", "program": "dft", "energy_above_hull_meV_per_atom": 0, "magnetic_order": "none"}, "run_times": {"this_property": ["r²SCAN relaxation in a fixed cell for the elastic constants, 7 runs (32 atoms, 72 k-points): from 8 s (2 steps) to 20 s (5 steps) on 16 vCPUs (AMD EPYC), summing to 99 s."]}}